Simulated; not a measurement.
{"series": "A molecule breaks one of a surface atom's bonds (the proton's relay: none; the surface: Ge(111), with one F on each top Ge atom; the site: 1; the bond: to F; the atom's end groups: F; the atom's bonds to the solid: 3)", "what_changes": "the etchant", "about": "These values are gathered from the members' own records, and the series may have further members that aren't given here. A pair of members is compared in the methods that have both. The methods disagree on it if two put it in opposite orders, each by more than any stated margin, and it's otherwise too close to tell if one is within that margin. Signs are counted likewise. A percentage is null where the mean size is within the margin. Agreement between methods doesn't show that they're right.", "quantities": [{"quantity": "the barrier from the lowest earlier minimum on the surface to the saddle, in eV", "methods_and_checks": [{"for": ["H₂O", "MeOH"], "about": "Plane-wave PAW DFT on slabs in the DFT code, with no zero-point terms. A learned potential proposed the structures, r²SCAN+rVV10 converged them, and any other method is a single point on those. Where 17 saddles from the same search were set against experiments, mostly for small molecules on silicon and metals, r²SCAN+rVV10's energy from the gas was off by 0.38 eV on average (70% of their mean size), and too low in 16. Against seven measured activation energies of eliminations from silanes, halodisilanes and germanes in the gas, r²SCAN+rVV10 with zero-point terms was off by 0.18 eV on average (8%), and missed our mark on the changes between like reactions (0.28 eV off, or about 100% of their mean size). On those molecules ωB97M-V (7%) and CCSD(T) (5%) met our marks. The highest step of one atom's removal didn't predict the measured activation energies of eight whole etches of Si and SiO₂, and missed our mark. Three of those, all by halogens or their atoms, had a stage for which no path to a stable product was found, and the other five were off by 0.8 eV on average (about 80%). RPBE has no dispersion term, so can put a state that dispersion binds, as it does a large adsorbed molecule, far too high. The methods' agreement is therefore also counted without it. A value “on a cluster” is a hybrid's on the slab, corrected to the named method on a cluster that is cut from it, and so isn't independent of that hybrid's."}, {"for": ["NH₃"], "about": "Plane-wave PAW DFT on slabs in the DFT code, with no zero-point terms. A learned potential proposed the structures, r²SCAN+rVV10 converged them, and any other method is a single point on those. Where 17 saddles from the same search were set against experiments, mostly for small molecules on silicon and metals, r²SCAN+rVV10's energy from the gas was off by 0.38 eV on average (70% of their mean size), and too low in 16. Against seven measured activation energies of eliminations from silanes, halodisilanes and germanes in the gas, r²SCAN+rVV10 with zero-point terms was off by 0.18 eV on average (8%), and missed our mark on the changes between like reactions (0.28 eV off, or about 100% of their mean size). On those molecules ωB97M-V (7%) and CCSD(T) (5%) met our marks. The highest step of one atom's removal didn't predict the measured activation energies of eight whole etches of Si and SiO₂, and missed our mark. Three of those, all by halogens or their atoms, had a stage for which no path to a stable product was found, and the other five were off by 0.8 eV on average (about 80%). RPBE has no dispersion term, so can put a state that dispersion binds, as it does a large adsorbed molecule, far too high. The methods' agreement is therefore also counted without it."}], "members": [{"member": "H₂O", "r²SCAN+rVV10": 0.65, "CCSD(T) on a cluster": 0.81, "HSE06-D3(BJ)": 0.68, "rev-vdW-DF2": 0.54, "RPBE": 0.63, "ωB97M-V": 0.72}, {"member": "MeOH", "r²SCAN+rVV10": 0.46, "CCSD(T) on a cluster": 0.56, "HSE06-D3(BJ)": 0.48, "rev-vdW-DF2": 0.36, "RPBE": 0.47, "ωB97M-V": 0.49}, {"member": "NH₃", "note": "Its own record lists a doubt. Its saddle is very loose, or another motion's.", "r²SCAN+rVV10": 0.6, "HSE06-D3(BJ)": 0.51, "rev-vdW-DF2": 0.62, "RPBE": 0.49, "ωB97M-V": 0.57}], "agreement": {"margin": 0.03, "all methods but CCSD(T) on a cluster and RPBE": {"on_each_member's_sign": {"agree": 3, "disagree": 0}, "on_each_pair's_order": {"agree": 1, "disagree": 1, "too_close_to_tell": 1}}, "all methods": {"on_each_member's_sign": {"agree": 3, "disagree": 0}, "on_each_pair's_order": {"agree": 1, "disagree": 1, "too_close_to_tell": 1}}, "HSE06-D3(BJ) against r²SCAN+rVV10": {"on_each_member's_sign": {"agree": 3, "disagree": 0}, "on_each_pair's_order": {"agree": 2, "disagree": 0, "too_close_to_tell": 1}, "mean_difference": -0.0133, "mean_absolute_difference_as_percent_of_the_mean_size": 8.2, "mean_absolute_difference_in_changes_between_members_as_percent_of_their_mean_size": 63.2}, "rev-vdW-DF2 against r²SCAN+rVV10": {"on_each_member's_sign": {"agree": 3, "disagree": 0}, "on_each_pair's_order": {"agree": 2, "disagree": 1}, "mean_difference": -0.0633, "mean_absolute_difference_as_percent_of_the_mean_size": 13.5, "mean_absolute_difference_in_changes_between_members_as_percent_of_their_mean_size": 68.4}, "ωB97M-V against r²SCAN+rVV10": {"on_each_member's_sign": {"agree": 3, "disagree": 0}, "on_each_pair's_order": {"agree": 3, "disagree": 0}, "mean_difference": 0.0233, "mean_absolute_difference_as_percent_of_the_mean_size": 7.6, "mean_absolute_difference_in_changes_between_members_as_percent_of_their_mean_size": 52.6}, "RPBE against r²SCAN+rVV10": {"on_each_member's_sign": {"agree": 3, "disagree": 0}, "on_each_pair's_order": {"agree": 2, "disagree": 0, "too_close_to_tell": 1}, "mean_difference": -0.04, "mean_absolute_difference_as_percent_of_the_mean_size": 8.2, "mean_absolute_difference_in_changes_between_members_as_percent_of_their_mean_size": 63.2}, "CCSD(T) on a cluster against r²SCAN+rVV10": {"on_each_member's_sign": {"agree": 2, "disagree": 0}, "on_each_pair's_order": {"agree": 1, "disagree": 0}, "mean_difference": 0.13, "mean_absolute_difference_as_percent_of_the_mean_size": 23.4, "mean_absolute_difference_in_changes_between_members_as_percent_of_their_mean_size": 31.6}}}, {"quantity": "the largest rise on the whole way from the reactants to the products, any desorption included, in eV", "methods_and_checks": [{"for": ["H₂O", "MeOH"], "about": "Plane-wave PAW DFT on slabs in the DFT code, with no zero-point terms. A learned potential proposed the structures, r²SCAN+rVV10 converged them, and any other method is a single point on those. Where 17 saddles from the same search were set against experiments, mostly for small molecules on silicon and metals, r²SCAN+rVV10's energy from the gas was off by 0.38 eV on average (70% of their mean size), and too low in 16. Against seven measured activation energies of eliminations from silanes, halodisilanes and germanes in the gas, r²SCAN+rVV10 with zero-point terms was off by 0.18 eV on average (8%), and missed our mark on the changes between like reactions (0.28 eV off, or about 100% of their mean size). On those molecules ωB97M-V (7%) and CCSD(T) (5%) met our marks. The highest step of one atom's removal didn't predict the measured activation energies of eight whole etches of Si and SiO₂, and missed our mark. Three of those, all by halogens or their atoms, had a stage for which no path to a stable product was found, and the other five were off by 0.8 eV on average (about 80%). RPBE has no dispersion term, so can put a state that dispersion binds, as it does a large adsorbed molecule, far too high. The methods' agreement is therefore also counted without it. A value “on a cluster” is a hybrid's on the slab, corrected to the named method on a cluster that is cut from it, and so isn't independent of that hybrid's."}, {"for": ["NH₃"], "about": "Plane-wave PAW DFT on slabs in the DFT code, with no zero-point terms. A learned potential proposed the structures, r²SCAN+rVV10 converged them, and any other method is a single point on those. Where 17 saddles from the same search were set against experiments, mostly for small molecules on silicon and metals, r²SCAN+rVV10's energy from the gas was off by 0.38 eV on average (70% of their mean size), and too low in 16. Against seven measured activation energies of eliminations from silanes, halodisilanes and germanes in the gas, r²SCAN+rVV10 with zero-point terms was off by 0.18 eV on average (8%), and missed our mark on the changes between like reactions (0.28 eV off, or about 100% of their mean size). On those molecules ωB97M-V (7%) and CCSD(T) (5%) met our marks. The highest step of one atom's removal didn't predict the measured activation energies of eight whole etches of Si and SiO₂, and missed our mark. Three of those, all by halogens or their atoms, had a stage for which no path to a stable product was found, and the other five were off by 0.8 eV on average (about 80%). RPBE has no dispersion term, so can put a state that dispersion binds, as it does a large adsorbed molecule, far too high. The methods' agreement is therefore also counted without it."}], "members": [{"member": "H₂O", "r²SCAN+rVV10": 0.72, "CCSD(T) on a cluster": 0.81, "HSE06-D3(BJ)": 0.68, "rev-vdW-DF2": 0.59, "RPBE": 0.66, "ωB97M-V": 0.72}, {"member": "MeOH", "r²SCAN+rVV10": 0.65, "CCSD(T) on a cluster": 0.56, "HSE06-D3(BJ)": 0.48, "rev-vdW-DF2": 0.52, "RPBE": 0.57, "ωB97M-V": 0.63}, {"member": "NH₃", "note": "Its own record lists a doubt.", "r²SCAN+rVV10": 1.08, "HSE06-D3(BJ)": 0.86, "rev-vdW-DF2": 1.04, "RPBE": 0.55, "ωB97M-V": 0.95}], "agreement": {"margin": 0.03, "all methods but CCSD(T) on a cluster and RPBE": {"on_each_member's_sign": {"agree": 3, "disagree": 0}, "on_each_pair's_order": {"agree": 3, "disagree": 0}}, "all methods": {"on_each_member's_sign": {"agree": 3, "disagree": 0}, "on_each_pair's_order": {"agree": 1, "disagree": 1, "too_close_to_tell": 1}}, "HSE06-D3(BJ) against r²SCAN+rVV10": {"on_each_member's_sign": {"agree": 3, "disagree": 0}, "on_each_pair's_order": {"agree": 3, "disagree": 0}, "mean_difference": -0.143, "mean_absolute_difference_as_percent_of_the_mean_size": 17.6, "mean_absolute_difference_in_changes_between_members_as_percent_of_their_mean_size": 41.9}, "rev-vdW-DF2 against r²SCAN+rVV10": {"on_each_member's_sign": {"agree": 3, "disagree": 0}, "on_each_pair's_order": {"agree": 3, "disagree": 0}, "mean_difference": -0.1, "mean_absolute_difference_as_percent_of_the_mean_size": 12.2, "mean_absolute_difference_in_changes_between_members_as_percent_of_their_mean_size": 20.9}, "ωB97M-V against r²SCAN+rVV10": {"on_each_member's_sign": {"agree": 3, "disagree": 0}, "on_each_pair's_order": {"agree": 3, "disagree": 0}, "mean_difference": -0.05, "mean_absolute_difference_as_percent_of_the_mean_size": 6.1, "mean_absolute_difference_in_changes_between_members_as_percent_of_their_mean_size": 30.2}, "RPBE against r²SCAN+rVV10": {"on_each_member's_sign": {"agree": 3, "disagree": 0}, "on_each_pair's_order": {"agree": 1, "disagree": 1, "too_close_to_tell": 1}, "mean_difference": -0.223, "mean_absolute_difference_as_percent_of_the_mean_size": 27.3, "mean_absolute_difference_in_changes_between_members_as_percent_of_their_mean_size": 109.3}, "CCSD(T) on a cluster against r²SCAN+rVV10": {"on_each_member's_sign": {"agree": 2, "disagree": 0}, "on_each_pair's_order": {"agree": 1, "disagree": 0}, "mean_difference": 0.0, "mean_absolute_difference_as_percent_of_the_mean_size": 13.1, "mean_absolute_difference_in_changes_between_members_as_percent_of_their_mean_size": 257.1}}}, {"quantity": "the saddle's energy from the gas, in eV", "methods_and_checks": [{"for": ["H₂O", "MeOH"], "about": "Plane-wave PAW DFT on slabs in the DFT code, with no zero-point terms. A learned potential proposed the structures, r²SCAN+rVV10 converged them, and any other method is a single point on those. Where 17 saddles from the same search were set against experiments, mostly for small molecules on silicon and metals, r²SCAN+rVV10's energy from the gas was off by 0.38 eV on average (70% of their mean size), and too low in 16. Against seven measured activation energies of eliminations from silanes, halodisilanes and germanes in the gas, r²SCAN+rVV10 with zero-point terms was off by 0.18 eV on average (8%), and missed our mark on the changes between like reactions (0.28 eV off, or about 100% of their mean size). On those molecules ωB97M-V (7%) and CCSD(T) (5%) met our marks. The highest step of one atom's removal didn't predict the measured activation energies of eight whole etches of Si and SiO₂, and missed our mark. Three of those, all by halogens or their atoms, had a stage for which no path to a stable product was found, and the other five were off by 0.8 eV on average (about 80%). RPBE has no dispersion term, so can put a state that dispersion binds, as it does a large adsorbed molecule, far too high. The methods' agreement is therefore also counted without it. A value “on a cluster” is a hybrid's on the slab, corrected to the named method on a cluster that is cut from it, and so isn't independent of that hybrid's."}, {"for": ["NH₃"], "about": "Plane-wave PAW DFT on slabs in the DFT code, with no zero-point terms. A learned potential proposed the structures, r²SCAN+rVV10 converged them, and any other method is a single point on those. Where 17 saddles from the same search were set against experiments, mostly for small molecules on silicon and metals, r²SCAN+rVV10's energy from the gas was off by 0.38 eV on average (70% of their mean size), and too low in 16. Against seven measured activation energies of eliminations from silanes, halodisilanes and germanes in the gas, r²SCAN+rVV10 with zero-point terms was off by 0.18 eV on average (8%), and missed our mark on the changes between like reactions (0.28 eV off, or about 100% of their mean size). On those molecules ωB97M-V (7%) and CCSD(T) (5%) met our marks. The highest step of one atom's removal didn't predict the measured activation energies of eight whole etches of Si and SiO₂, and missed our mark. Three of those, all by halogens or their atoms, had a stage for which no path to a stable product was found, and the other five were off by 0.8 eV on average (about 80%). RPBE has no dispersion term, so can put a state that dispersion binds, as it does a large adsorbed molecule, far too high. The methods' agreement is therefore also counted without it."}], "members": [{"member": "H₂O", "r²SCAN+rVV10": 0.08, "CCSD(T) on a cluster": 0.27, "HSE06-D3(BJ)": 0.23, "rev-vdW-DF2": 0.08, "RPBE": 0.66, "ωB97M-V": 0.14}, {"member": "MeOH", "r²SCAN+rVV10": -0.23, "CCSD(T) on a cluster": -0.11, "HSE06-D3(BJ)": -0.07, "rev-vdW-DF2": -0.22, "RPBE": 0.57, "ωB97M-V": -0.21}, {"member": "NH₃", "note": "Its own record lists a doubt. Its saddle is very loose, or another motion's.", "r²SCAN+rVV10": -0.25, "HSE06-D3(BJ)": -0.25, "rev-vdW-DF2": -0.24, "RPBE": 0.25, "ωB97M-V": -0.21}], "agreement": {"margin": 0.03, "all methods but CCSD(T) on a cluster and RPBE": {"on_each_member's_sign": {"agree": 3, "disagree": 0}, "on_each_pair's_order": {"agree": 2, "disagree": 0, "too_close_to_tell": 1}}, "all methods": {"on_each_member's_sign": {"agree": 1, "disagree": 2}, "on_each_pair's_order": {"agree": 2, "disagree": 0, "too_close_to_tell": 1}}, "HSE06-D3(BJ) against r²SCAN+rVV10": {"on_each_member's_sign": {"agree": 3, "disagree": 0}, "on_each_pair's_order": {"agree": 2, "disagree": 0, "too_close_to_tell": 1}, "mean_difference": 0.103, "mean_absolute_difference_as_percent_of_the_mean_size": 55.4, "mean_absolute_difference_in_changes_between_members_as_percent_of_their_mean_size": 48.5}, "rev-vdW-DF2 against r²SCAN+rVV10": {"on_each_member's_sign": {"agree": 3, "disagree": 0}, "on_each_pair's_order": {"agree": 2, "disagree": 0, "too_close_to_tell": 1}, "mean_difference": 0.00667, "mean_absolute_difference_as_percent_of_the_mean_size": 3.6, "mean_absolute_difference_in_changes_between_members_as_percent_of_their_mean_size": 3.0}, "ωB97M-V against r²SCAN+rVV10": {"on_each_member's_sign": {"agree": 3, "disagree": 0}, "on_each_pair's_order": {"agree": 2, "disagree": 0, "too_close_to_tell": 1}, "mean_difference": 0.04, "mean_absolute_difference_as_percent_of_the_mean_size": 21.4, "mean_absolute_difference_in_changes_between_members_as_percent_of_their_mean_size": 12.1}, "RPBE against r²SCAN+rVV10": {"on_each_member's_sign": {"agree": 1, "disagree": 2}, "on_each_pair's_order": {"agree": 2, "disagree": 0, "too_close_to_tell": 1}, "mean_difference": 0.627, "mean_absolute_difference_as_percent_of_the_mean_size": 335.7, "mean_absolute_difference_in_changes_between_members_as_percent_of_their_mean_size": 90.9}, "CCSD(T) on a cluster against r²SCAN+rVV10": {"on_each_member's_sign": {"agree": 2, "disagree": 0}, "on_each_pair's_order": {"agree": 1, "disagree": 0}, "mean_difference": 0.155, "mean_absolute_difference_as_percent_of_the_mean_size": 100.0, "mean_absolute_difference_in_changes_between_members_as_percent_of_their_mean_size": 22.6}}}, {"quantity": "the adsorption energy, in eV", "methods_and_checks": [{"for": ["H₂O", "MeOH"], "about": "Plane-wave PAW DFT on slabs in the DFT code, with no zero-point terms. A learned potential proposed the structures, r²SCAN+rVV10 converged them, and any other method is a single point on those. Where 17 saddles from the same search were set against experiments, mostly for small molecules on silicon and metals, r²SCAN+rVV10's energy from the gas was off by 0.38 eV on average (70% of their mean size), and too low in 16. Against seven measured activation energies of eliminations from silanes, halodisilanes and germanes in the gas, r²SCAN+rVV10 with zero-point terms was off by 0.18 eV on average (8%), and missed our mark on the changes between like reactions (0.28 eV off, or about 100% of their mean size). On those molecules ωB97M-V (7%) and CCSD(T) (5%) met our marks. The highest step of one atom's removal didn't predict the measured activation energies of eight whole etches of Si and SiO₂, and missed our mark. Three of those, all by halogens or their atoms, had a stage for which no path to a stable product was found, and the other five were off by 0.8 eV on average (about 80%). RPBE has no dispersion term, so can put a state that dispersion binds, as it does a large adsorbed molecule, far too high. The methods' agreement is therefore also counted without it. A value “on a cluster” is a hybrid's on the slab, corrected to the named method on a cluster that is cut from it, and so isn't independent of that hybrid's."}, {"for": ["NH₃"], "about": "Plane-wave PAW DFT on slabs in the DFT code, with no zero-point terms. A learned potential proposed the structures, r²SCAN+rVV10 converged them, and any other method is a single point on those. Where 17 saddles from the same search were set against experiments, mostly for small molecules on silicon and metals, r²SCAN+rVV10's energy from the gas was off by 0.38 eV on average (70% of their mean size), and too low in 16. Against seven measured activation energies of eliminations from silanes, halodisilanes and germanes in the gas, r²SCAN+rVV10 with zero-point terms was off by 0.18 eV on average (8%), and missed our mark on the changes between like reactions (0.28 eV off, or about 100% of their mean size). On those molecules ωB97M-V (7%) and CCSD(T) (5%) met our marks. The highest step of one atom's removal didn't predict the measured activation energies of eight whole etches of Si and SiO₂, and missed our mark. Three of those, all by halogens or their atoms, had a stage for which no path to a stable product was found, and the other five were off by 0.8 eV on average (about 80%). RPBE has no dispersion term, so can put a state that dispersion binds, as it does a large adsorbed molecule, far too high. The methods' agreement is therefore also counted without it."}], "members": [{"member": "H₂O", "r²SCAN+rVV10": -0.57, "CCSD(T) on a cluster": -0.55, "HSE06-D3(BJ)": -0.45, "rev-vdW-DF2": -0.46, "RPBE": 0.02, "ωB97M-V": -0.58}, {"member": "MeOH", "r²SCAN+rVV10": -0.69, "CCSD(T) on a cluster": -0.67, "HSE06-D3(BJ)": -0.55, "rev-vdW-DF2": -0.59, "RPBE": 0.1, "ωB97M-V": -0.7}, {"member": "NH₃", "note": "Its own record lists a doubt.", "r²SCAN+rVV10": -0.85, "HSE06-D3(BJ)": -0.75, "rev-vdW-DF2": -0.83, "RPBE": -0.22, "ωB97M-V": -0.76}], "agreement": {"margin": 0.03, "all methods but CCSD(T) on a cluster and RPBE": {"on_each_member's_sign": {"agree": 3, "disagree": 0}, "on_each_pair's_order": {"agree": 3, "disagree": 0}}, "all methods": {"on_each_member's_sign": {"agree": 1, "disagree": 1, "too_close_to_tell": 1}, "on_each_pair's_order": {"agree": 2, "disagree": 1}}, "HSE06-D3(BJ) against r²SCAN+rVV10": {"on_each_member's_sign": {"agree": 3, "disagree": 0}, "on_each_pair's_order": {"agree": 3, "disagree": 0}, "mean_difference": 0.12, "mean_absolute_difference_as_percent_of_the_mean_size": 17.1, "mean_absolute_difference_in_changes_between_members_as_percent_of_their_mean_size": 14.3}, "rev-vdW-DF2 against r²SCAN+rVV10": {"on_each_member's_sign": {"agree": 3, "disagree": 0}, "on_each_pair's_order": {"agree": 3, "disagree": 0}, "mean_difference": 0.0767, "mean_absolute_difference_as_percent_of_the_mean_size": 10.9, "mean_absolute_difference_in_changes_between_members_as_percent_of_their_mean_size": 32.1}, "ωB97M-V against r²SCAN+rVV10": {"on_each_member's_sign": {"agree": 3, "disagree": 0}, "on_each_pair's_order": {"agree": 3, "disagree": 0}, "mean_difference": 0.0233, "mean_absolute_difference_as_percent_of_the_mean_size": 5.2, "mean_absolute_difference_in_changes_between_members_as_percent_of_their_mean_size": 35.7}, "RPBE against r²SCAN+rVV10": {"on_each_member's_sign": {"agree": 1, "disagree": 1, "too_close_to_tell": 1}, "on_each_pair's_order": {"agree": 2, "disagree": 1}, "mean_difference": 0.67, "mean_absolute_difference_as_percent_of_the_mean_size": 95.3, "mean_absolute_difference_in_changes_between_members_as_percent_of_their_mean_size": 71.4}, "CCSD(T) on a cluster against r²SCAN+rVV10": {"on_each_member's_sign": {"agree": 2, "disagree": 0}, "on_each_pair's_order": {"agree": 1, "disagree": 0}, "mean_difference": 0.02, "mean_absolute_difference_as_percent_of_the_mean_size": 3.2, "mean_absolute_difference_in_changes_between_members_as_percent_of_their_mean_size": 0.0}}}, {"quantity": "the reaction energy, in eV", "methods_and_checks": [{"for": ["H₂O", "MeOH"], "about": "Plane-wave PAW DFT on slabs in the DFT code, with no zero-point terms. A learned potential proposed the structures, r²SCAN+rVV10 converged them, and any other method is a single point on those. Where 17 saddles from the same search were set against experiments, mostly for small molecules on silicon and metals, r²SCAN+rVV10's energy from the gas was off by 0.38 eV on average (70% of their mean size), and too low in 16. Against seven measured activation energies of eliminations from silanes, halodisilanes and germanes in the gas, r²SCAN+rVV10 with zero-point terms was off by 0.18 eV on average (8%), and missed our mark on the changes between like reactions (0.28 eV off, or about 100% of their mean size). On those molecules ωB97M-V (7%) and CCSD(T) (5%) met our marks. The highest step of one atom's removal didn't predict the measured activation energies of eight whole etches of Si and SiO₂, and missed our mark. Three of those, all by halogens or their atoms, had a stage for which no path to a stable product was found, and the other five were off by 0.8 eV on average (about 80%). RPBE has no dispersion term, so can put a state that dispersion binds, as it does a large adsorbed molecule, far too high. The methods' agreement is therefore also counted without it. A value “on a cluster” is a hybrid's on the slab, corrected to the named method on a cluster that is cut from it, and so isn't independent of that hybrid's."}, {"for": ["NH₃"], "about": "Plane-wave PAW DFT on slabs in the DFT code, with no zero-point terms. A learned potential proposed the structures, r²SCAN+rVV10 converged them, and any other method is a single point on those. Where 17 saddles from the same search were set against experiments, mostly for small molecules on silicon and metals, r²SCAN+rVV10's energy from the gas was off by 0.38 eV on average (70% of their mean size), and too low in 16. Against seven measured activation energies of eliminations from silanes, halodisilanes and germanes in the gas, r²SCAN+rVV10 with zero-point terms was off by 0.18 eV on average (8%), and missed our mark on the changes between like reactions (0.28 eV off, or about 100% of their mean size). On those molecules ωB97M-V (7%) and CCSD(T) (5%) met our marks. The highest step of one atom's removal didn't predict the measured activation energies of eight whole etches of Si and SiO₂, and missed our mark. Three of those, all by halogens or their atoms, had a stage for which no path to a stable product was found, and the other five were off by 0.8 eV on average (about 80%). RPBE has no dispersion term, so can put a state that dispersion binds, as it does a large adsorbed molecule, far too high. The methods' agreement is therefore also counted without it."}], "members": [{"member": "H₂O", "r²SCAN+rVV10": 0.14, "CCSD(T) on a cluster": 0.07, "HSE06-D3(BJ)": 0.09, "rev-vdW-DF2": 0.12, "RPBE": 0.2, "ωB97M-V": 0.12}, {"member": "MeOH", "r²SCAN+rVV10": -0.04, "CCSD(T) on a cluster": -0.16, "HSE06-D3(BJ)": -0.09, "rev-vdW-DF2": -0.07, "RPBE": 0.21, "ωB97M-V": -0.07}, {"member": "NH₃", "note": "Its own record lists a doubt.", "r²SCAN+rVV10": 0.23, "HSE06-D3(BJ)": 0.11, "rev-vdW-DF2": 0.18, "RPBE": 0.31, "ωB97M-V": 0.17}], "agreement": {"margin": 0.03, "all methods but CCSD(T) on a cluster and RPBE": {"on_each_member's_sign": {"agree": 3, "disagree": 0}, "on_each_pair's_order": {"agree": 2, "disagree": 0, "too_close_to_tell": 1}}, "all methods": {"on_each_member's_sign": {"agree": 2, "disagree": 1}, "on_each_pair's_order": {"agree": 1, "disagree": 0, "too_close_to_tell": 2}}, "HSE06-D3(BJ) against r²SCAN+rVV10": {"on_each_member's_sign": {"agree": 3, "disagree": 0}, "on_each_pair's_order": {"agree": 2, "disagree": 0, "too_close_to_tell": 1}, "mean_difference": -0.0733, "mean_absolute_difference_as_percent_of_the_mean_size": 53.7, "mean_absolute_difference_in_changes_between_members_as_percent_of_their_mean_size": 25.9}, "rev-vdW-DF2 against r²SCAN+rVV10": {"on_each_member's_sign": {"agree": 3, "disagree": 0}, "on_each_pair's_order": {"agree": 3, "disagree": 0}, "mean_difference": -0.0333, "mean_absolute_difference_as_percent_of_the_mean_size": 24.4, "mean_absolute_difference_in_changes_between_members_as_percent_of_their_mean_size": 11.1}, "ωB97M-V against r²SCAN+rVV10": {"on_each_member's_sign": {"agree": 3, "disagree": 0}, "on_each_pair's_order": {"agree": 3, "disagree": 0}, "mean_difference": -0.0367, "mean_absolute_difference_as_percent_of_the_mean_size": 26.8, "mean_absolute_difference_in_changes_between_members_as_percent_of_their_mean_size": 14.8}, "RPBE against r²SCAN+rVV10": {"on_each_member's_sign": {"agree": 2, "disagree": 1}, "on_each_pair's_order": {"agree": 2, "disagree": 0, "too_close_to_tell": 1}, "mean_difference": 0.13, "mean_absolute_difference_as_percent_of_the_mean_size": 95.1, "mean_absolute_difference_in_changes_between_members_as_percent_of_their_mean_size": 70.4}, "CCSD(T) on a cluster against r²SCAN+rVV10": {"on_each_member's_sign": {"agree": 2, "disagree": 0}, "on_each_pair's_order": {"agree": 1, "disagree": 0}, "mean_difference": -0.095, "mean_absolute_difference_as_percent_of_the_mean_size": 105.6, "mean_absolute_difference_in_changes_between_members_as_percent_of_their_mean_size": 27.8}}}]}